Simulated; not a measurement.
{"formula": "Mg2GeO4", "space_group": "Imma", "property": "lattice thermal conductivity", "of": {"temperature_K": 600}, "method": {"name": "the phonons' Boltzmann equation with three-phonon, four-phonon and isotope scattering, and wave-like tunnelling between branches, on forces from r²SCAN", "program": "The DFT code, phono3py 4.13 and FourPhonon 1.3, with our own scripts for the force constants", "known_error": "In our test of r²SCAN near 300 K on 44 crystals that are bonded in three dimensions, it lay typically 13% above single crystals' measured values and 50% above polycrystals', and one in ten was off by a factor of 2."}, "notes": ["The crystal is taken as perfectly ordered, and any mixing of its elements on one kind of site, as in a solid solution, would usually lower the conductivity, and greatly if their masses differ widely.", "The conductivity is a mean over directions, for the perfect lattice as it is at 0 K, whether or not that survives to this temperature.", "The force constants were fitted to the forces in 100 randomly displaced supercells, with Born charges found by perturbation theory with r²SCAN.", "The strongest bonds set the cubic forces' share, which says little of a loosely held atom.", "The carriers' medians are weighted by the heat that each mode carries, and that of the free path needn't be the product of the other two. These medians follow whichever modes still carry the heat, so more scattering can raise them.", "Branches are counted from the lowest at each wavevector.", "The phonons' mesh has 630 wavevectors, and a listed mode's share of the heat is that of all its equivalent wavevectors together. The modes nearest Γ also stand for the longer waves that the mesh misses, so their shares, and those of the lowest frequencies, depend on the mesh.", "Tunnelling between branches is in the conductivity, and is left out of the shares of the heat and of the medians.", "An element's sites are numbered in the order in which the structure lists them.", "Wavevectors q are in the reciprocal axes of the conventional cell.", "The remaining notes are on the crystal's structure and ground state.", "The gap in r²SCAN is typically 20 to 30% too narrow, by our tests."], "values": {"conductivity_W_per_m_K": 9.3, "conductivity_by_axis_W_per_m_K": {"a": 8.2, "b": 10, "c": 9.1}, "isotopically_pure_conductivity_W_per_m_K": 9.3, "conductivity_in_100_nm_grains_W_per_m_K": 6.4, "conductivity_by_axis_within_one_100_nm_grain_W_per_m_K": {"a": 5.6, "b": 7.5, "c": 6.2}, "frequency_below_which_heat_is_carried_in_100_nm_grains_cm-1": {"50%": 112, "90%": 334}, "percent_of_heat_by_the_lowest_three_branches_in_100_nm_grains": 74, "lattice_thermal_diffusivity_mm2_per_s": 2.5, "isochoric_heat_capacity_MJ_per_m3_K": 3.65, "heat_carriers": {"median_free_path_nm": 35, "median_speed_km_per_s": 4.6, "median_lifetime_ps": 7.0, "percent_of_heat_capacity_that_carries_half_the_heat": 0.6}, "frequency_below_which_heat_is_carried_cm-1": {"50%": 86, "90%": 269}, "percent_of_heat_by_frequency_cm-1": {"0 to 50": 18, "50 to 100": 39, "100 to 150": 24, "150 to 200": 5, "200 to 250": 4, "250 to 300": 2, "300 to 350": 2, "350 to 400": 2, "over 400": 5}, "percent_of_heat_by_branch": {"1": 25, "2": 35, "3": 22, "4": 2, "5": 1, "6": 2, "7 to 42": 12}, "modes_that_carry_the_most_heat": [{"branch": 3, "at": "q = (1/7, 0, 0)", "equivalent_wavevectors": 2, "frequency_cm-1": 64, "speed_km_per_s": 7.6, "lifetime_ps": 24, "percent_of_heat": 3.1}, {"branch": 2, "at": "q = (1/7, 1/9, 1/5)", "equivalent_wavevectors": 8, "frequency_cm-1": 67, "speed_km_per_s": 5.2, "lifetime_ps": 16, "percent_of_heat": 2.8}, {"branch": 2, "at": "q = (1/7, 1/9, 0)", "equivalent_wavevectors": 4, "frequency_cm-1": 53, "speed_km_per_s": 5.2, "lifetime_ps": 28, "percent_of_heat": 2.7}, {"branch": 1, "at": "q = (0, 0, 1/5)", "equivalent_wavevectors": 2, "frequency_cm-1": 40, "speed_km_per_s": 5.0, "lifetime_ps": 46, "percent_of_heat": 2.5}, {"branch": 2, "at": "q = (0, 1/9, 0)", "equivalent_wavevectors": 2, "frequency_cm-1": 33, "speed_km_per_s": 5.2, "lifetime_ps": 56, "percent_of_heat": 2.4}, {"branch": 2, "at": "q = (1/7, 0, 0)", "equivalent_wavevectors": 2, "frequency_cm-1": 41, "speed_km_per_s": 5.0, "lifetime_ps": 40, "percent_of_heat": 2.2}, {"branch": 3, "at": "q = (0, 0, 1/5)", "equivalent_wavevectors": 2, "frequency_cm-1": 60, "speed_km_per_s": 7.4, "lifetime_ps": 18, "percent_of_heat": 2.2}, {"branch": 3, "at": "q = (0, 1/9, 1/5)", "equivalent_wavevectors": 4, "frequency_cm-1": 86, "speed_km_per_s": 8.2, "lifetime_ps": 9.3, "percent_of_heat": 2.2}], "heat_capacity_weighted_anharmonic_linewidth_percent_of_frequency": 2.9, "cubic_forces_at_classical_thermal_displacements_percent_of_harmonic": 20, "four_phonon_percent_of_heat_carrying_phonons_scattering": 6, "tunnelling_percent_of_conductivity": 9}, "structure": {"cell": {"a": 5.891, "b": 5.871, "c": 8.355}, "sites": [["Mg", "4c", 0.25, 0.25, 0.25], ["Mg", "4e", 0, 0.25, 0.6396], ["Ge", "4a", 0, 0, 0], ["O", "8h", 0, 0.0141, 0.2208], ["O", "8i", 0.2221, 0.25, 0.0007]], "relaxed_in": "r²SCAN", "starting_structure": "a guess, made by putting other elements into another crystal's structure, and relaxing or resizing it with learned potentials"}, "ground_state": {"method": "r²SCAN", "program": "dft", "energy_above_hull_meV_per_atom": 52, "magnetic_order": "none"}, "notes_on_the_results": {"notes": ["The conductivity would be 6% higher without four-phonon scattering, and unchanged in the relaxation-time approximation.", "Our own correction for the longest sound waves, which phono3py's mesh samples poorly, gives 14% of the conductivity.", "The grains' walls are taken to scatter every phonon. The conductivity in grains includes 0.88 W/(m K) of tunnelling, which was calculated again with the walls' scattering added to the modes' widths. The values by axis within one grain include tunnelling.", "Tunnelling isn't calculated again for the mean values without four-phonon scattering and with one isotope of each element, but is held at 0.88 W/(m K).", "By the fitted force constants, the lowest optical mode at Γ is 156 cm⁻¹, moving the atoms mostly along a, with 89% of its kinetic energy on Ge; and the lowest mode of the waves that double the cell, at q = (1/2, 0, 1/2), is 101 cm⁻¹, moving the atoms mostly along b, with 61% of its kinetic energy on Ge, 26% on O (15% on O2 and 11% on O1) and 14% on Mg. A mode can be low because its atoms are heavy, so these shares needn't show which atom is held most loosely.", "A separate calculation of its harmonic spectrum, by frozen waves, found no imaginary mode at its own wavevectors.", "The remaining notes are on the crystal's structure and ground state.", "The crystal lies 52 meV per atom above another structure of this formula, a measured one (COD 9010486) in space group Fd-3m."]}, "run_times": {"this_property": ["Drawing of randomly displaced supercells: 2 s on 4 vCPUs (AMD EPYC).", "r²SCAN single point, 22 runs: from 9 s (42 atoms, 9 k-points) to 23 s (56 atoms, 2×2×2 k-mesh) on 4 vCPUs (AMD EPYC), summing to 5.6 min.", "r²SCAN single point, 82 runs: from 6 s (70 atoms, 6 k-points) to 19 s (70 atoms, 12 k-points) on 16 vCPUs (AMD EPYC), summing to 13 min.", "r²SCAN DFPT permittivity and Born charges with their ground state (14 atoms, 72 k-points, further k-points of its own for the field's response): 11 s on 16 vCPUs (AMD EPYC).", "phono3py and FourPhonon, phonon Boltzmann transport with three-phonon scattering and randomly sampled four-phonon processes, after a fit of force constants to given forces (14 atoms, 630 three-phonon q-points): 3.6 min on 16 vCPUs (AMD EPYC).", "Together these used 4.8 vCPU-hours."]}}